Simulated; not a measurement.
{"formula": "MgPd4Pt3", "space_group": "C2/m", "property": "Bader charges", "method": {"name": "r²SCAN, with Bader's analysis of the density", "program": "our DFT code", "known_error": "In our tests on over 100 crystals, our DFT code's and VASP's mean charges of an element differed by 0.01 e in the median, and by about 0.3 e at most, in perchlorates, where our DFT code's match a calculation with all the electrons."}, "notes": ["Sites are numbered by element in the order of the structure's list, and are given only where an element's atoms differ by 0.05 e or more.", "A Bader charge is not an oxidation state: in a salt it's usually smaller, and in an alloy it also counts how the atoms share the space.", "Our own script averages the atoms' charges, and gives any maximum of the density on a bond between two like atoms of a non-metal or metalloid to those atoms.", "Electrons between the atoms, as in an electride, count as an atom's unless the density has a maximum there.", "The values leave out spin–orbit coupling."], "structure": {"cell": {"a": 8.669, "b": 3.966, "c": 7.956, "beta": 117.65}, "sites": [["Mg", "2a", 0, 0, 0], ["Pd", "4i", 0.247, 0, 0.3724], ["Pd", "4i", 0.2519, 0, 0.8747], ["Pt", "2c", 0, 0, 0.5], ["Pt", "4i", 0.4977, 0, 0.2495]], "relaxed_in": "r²SCAN", "starting_structure": "a calculated one from the Alexandria database"}, "values": {"mean_charges_e": {"Mg": 1.63, "Pd": -0.14, "Pt": -0.36}, "charges_of_unlike_sites_e": {"Pd1": -0.02, "Pd2": -0.26, "Pt1": -0.16, "Pt2": -0.46}, "mean_basin_volumes_Å3": {"Mg": 5.2, "Pd": 15.7, "Pt": 17.7}}, "ground_state": {"method": "r²SCAN", "program": "our DFT code", "energy_above_hull_meV_per_atom": 62, "magnetic_order": "none"}, "run_times": {"this_property": ["Our DFT code, r²SCAN single point with Bader charges (8 atoms, 810 k-points): 17 s on 16 vCPUs (AMD EPYC)."]}}